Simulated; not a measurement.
{"formula": "Ba2Sr2Bi2S", "space_group": "I4/mmm", "property": "Bader charges", "method": {"name": "r²SCAN+rVV10, with Bader's analysis of the density", "program": "our DFT code", "known_error": "In our tests on over 100 crystals, our DFT code's and VASP's mean charges of an element differed by 0.01 e in the median, and by about 0.3 e at most, in perchlorates, where our DFT code's match a calculation with all the electrons."}, "notes": ["A Bader charge is not an oxidation state: in a salt it's usually smaller, and in an alloy it also counts how the atoms share the space.", "Our own script averages the atoms' charges, and gives any maximum of the density on a bond between two like atoms of a non-metal or metalloid to those atoms.", "The values leave out spin–orbit coupling.", "The remaining notes are on the crystal's structure and ground state.", "The ground state's two gaps alone don't show whether spin–orbit coupling has inverted the bands.", "Without spin–orbit coupling, the gap in r²SCAN+rVV10 of a compound of Pb, Bi or Po can be far wider than the real one, as it is in PbTe and Bi₂Te₃.", "With spin–orbit coupling a gap in r²SCAN+rVV10 is usually too narrow, unless the bands are inverted, so it needn't be nearer the real one than the gap without."], "values": {"mean_charges_e": {"Ba": 1.34, "Sr": 1.4, "Bi": -1.96, "S": -1.54}, "mean_basin_volumes_Å3": {"Ba": 34.3, "Sr": 20.6, "Bi": 68.9, "S": 30.5}}, "structure": {"cell": {"a": 5.515, "c": 18.292}, "sites": [["Ba", "4e", 0, 0, 0.1749], ["Sr", "4c", 0, 0.5, 0], ["Bi", "4e", 0, 0, 0.3694], ["S", "2a", 0, 0, 0]], "relaxed_in": "r²SCAN+rVV10", "starting_structure": "a calculated one from the Alexandria database"}, "ground_state": {"method": "r²SCAN+rVV10", "program": "our DFT code", "energy_above_hull_meV_per_atom": 17, "magnetic_order": "none"}, "run_times": {"this_property": ["Our DFT code, r²SCAN+rVV10 single point with Bader charges (7 atoms, 147 k-points): 15 s on 4 vCPUs (AMD EPYC)."]}}